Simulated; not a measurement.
{"formula": "CdAs2", "space_group": "I4_122", "property": "band gap", "method": {"name": "HSE06, without phonons or spin–orbit coupling, but for the values that name the coupling", "program": "dft"}, "notes": ["Coordinates of k are in the reciprocal axes of the conventional cell."], "values": {"band_gap_eV": 0.93, "gap_type": "indirect", "valence_top_at": "zone-boundary point k = (1, 0, 0)", "conduction_bottom_at": "Γ", "least_direct_gap_eV": 1.5, "least_direct_gap_at": "zone-boundary point k = (1, 0, 0)", "band_gap_with_spin_orbit_eV": 0.93}, "measured": ["The measured band gap is 0.995 eV, an indirect gap, for light polarised along c, at 300 K, by optical absorption, on a single crystal, taken here to be of the form with space group I4_122 (quoted by Basalaev et al., 2017).", "A measured gap includes the effects of vibrations and of spin–orbit coupling, which usually narrow it, and an optical one is lower again by the exciton's binding. Where the gap is indirect, a value that isn't said to be direct or indirect may be the lowest direct gap.", "Measured: band gap 1.0 eV (298 K).", "Measured: band gap 1.0 eV (approximate value, crystalline)."], "structure": {"cell": {"a": 7.98, "c": 4.693}, "sites": [["Cd", "4a", 0, 0, 0], ["As", "8f", 0.4397, 0.25, 0.125]], "relaxed_in": "r²SCAN+rVV10", "starting_structure": "a calculated one from the Materials Project"}, "ground_state": {"method": "r²SCAN+rVV10", "program": "dft", "energy_above_hull_meV_per_atom": 0, "band_gap_eV": 0.62, "magnetic_order": "none"}, "notes_on_the_results": {"notes": ["Spin–orbit coupling doesn't change the gap in r²SCAN on this structure, and so is taken not to change HSE06's."], "on_the_method": {"known_error": "In our tests on 27 semiconductors to which it gave under 1 eV, HSE06 missed the measured gap by 0.2 eV on average."}}, "run_times": {"this_property": ["HSE06 single point with band energies (6 atoms, 6×6×6 k-mesh, bands at 3 k-points): 2.0 min on 16 vCPUs (AMD EPYC).", "r²SCAN single point, 2 runs (6 atoms): 3 s (81 k-points) and 7 s (256 k-points) on 4 vCPUs (AMD EPYC).", "r²SCAN single point with band energies, 2 runs (6 atoms, 160 k-points): 6 s (bands at 6 k-points) and 12 s (bands at 84 k-points) on 4 vCPUs (AMD EPYC).", "r²SCAN+SOC single point with band energies (6 atoms, 96 k-points, with a search for the band edges): 33 s on 16 vCPUs (AMD EPYC).", "Together these used 43 vCPU-minutes.", "Of these, the runs added for a study of the band edges with spin–orbit coupling used 11 vCPU-minutes."]}}